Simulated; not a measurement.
{"formula": "MgZnBi", "space_group": "C2/m", "property": "relaxed structure and formation energy", "method": {"name": "r²SCAN+rVV10", "program": "our DFT code", "known_error": "On layered crystals in our tests, it missed measured formation enthalpies by 0.08 eV per atom and volumes by 1.9% on average. Its competing phases and elements may have used any of our builds. Put on one zero, their energies agreed within 0.13 meV per atom in nine of ten, but about one magnetic run in fifty ended in another state."}, "notes": ["DFT took every step of the relaxation. No distortion of lower symmetry was looked for, except any that an order of spins or orbitals brings, so the crystal may be unstable against one.", "The values with spin–orbit coupling rest on a further run, with no atom moved. All the others leave it out. In our tests on six compounds, our DFT code and VASP differed by 0.01 eV per atom on average in the coupling's effect on the formation energy.", "The hull is built from a list of measured and predicted phases of these elements, in the same method. Most of those were relaxed by a learned potential and then loosely by DFT, which in a few left the potential's cell as it was.", "Without spin–orbit coupling, which lowers free atoms of Tl, Pb, Bi and Po, the cohesive energy is too high.", "The states at the Fermi level are averaged over about 0.1 eV.", "The formation energy is relative to hcp Mg, hcp Zn and rhombohedral Bi.", "Our list of phases has no other structure of this formula, so none was compared."], "caution": "Some of these results are doubtful; see the notes after them.", "structure": {"cell": {"a": 9.423, "b": 4.342, "c": 7.301, "beta": 86.26}, "sites": [["Mg", "4i", 0.138, 0, 0.3697], ["Zn", "4i", 0.5588, 0, 0.6402], ["Bi", "4i", 0.1645, 0, 0.818]], "relaxed_in": "r²SCAN+rVV10", "before_relaxation": {"source": "a calculated one from the Alexandria database", "space_group": "C2/m", "cell": {"a": 8.264, "b": 4.874, "c": 7.392, "beta": 91.15}, "sites": [["Mg", "4i", 0.1698, 0, 0.3907], ["Zn", "4i", 0.4949, 0, 0.67], ["Bi", "4i", 0.166, 0, 0.8235]]}}, "values": {"formation_energy_eV_per_atom": -0.041, "energy_above_hull_meV_per_atom": 131, "cohesive_energy_eV_per_atom": 2.06, "band_gap_eV": 0.0, "states_at_fermi_level_per_eV_per_atom": 0.19, "unenhanced_sommerfeld_coefficient_mJ_per_K2_per_mol_of_atoms": 0.45, "density_g_per_cm3": 6.65, "volume_Å3_per_atom": 24.84, "magnetic_order": "none", "formation_energy_with_spin_orbit_eV_per_atom": -0.023, "band_gap_with_spin_orbit_eV": 0.0, "states_at_fermi_level_with_spin_orbit_per_eV_per_atom": 0.21, "dimensions_of_bonding": 2, "is_polar": false, "nearest_neighbours_Å": {"Zn–Zn": 2.39, "Zn–Bi": 2.75, "Mg–Zn": 2.85}, "neighbours": {"Mg": "5 Zn (1 at 2.85, 2 at 2.86 and 2 at 3.00 Å), 4 Bi (2 at 3.12, 1 at 3.24 and 1 at 3.30 Å) and 1 Mg at 3.12 Å", "Zn": "1 Zn at 2.39 Å, 2 Bi at 2.75 Å and 5 Mg (1 at 2.85, 2 at 2.86 and 2 at 3.00 Å)", "Bi": "2 Zn at 2.75 Å (104° apart) and 4 Mg (2 at 3.12, 1 at 3.24 and 1 at 3.30 Å)"}, "shortest_distances_of_other_pairs_Å": {"Bi–Bi": 3.86}, "lowest_mixture_of_other_formulas": [{"formula": "Mg3Bi2", "space_group": "P-3m1", "share_of_atoms": 0.556, "formation_energy_eV_per_atom": -0.31, "structure_is_from": "the Materials Project"}, {"formula": "Zn", "share_of_atoms": 0.333}, {"formula": "Bi", "share_of_atoms": 0.111}], "energy_above_that_mixture_meV_per_atom": 131}, "notes_on_the_results": {"notes": ["The crystal's relaxation moved far from the starting structure.", "The strongest bonds, judged by their lengths, form layers, and the shortest contact between those is Bi–Bi at 3.86 Å.", "Started from a learned potential's guess instead, DFT relaxes the crystal into another form, which isn't clearly lower.", "No lower state came from starting with parallel spins.", "Its electrons could fill whole bands, but these overlap the next by at least 0.97 eV."]}, "run_times": {"relaxation_and_ground_state": ["The learned potential PET-MAD, first guess at the structure, which DFT may not use (6 atoms): 15 s on 4 vCPUs (AMD EPYC).", "Our DFT code, r²SCAN+rVV10 single point, 4 runs (6 atoms): from 10 s (60 k-points, spin-polarised) to 12 s (240 k-points, light settings) on 4 vCPUs (AMD EPYC), summing to 43 s.", "Our DFT code, r²SCAN+rVV10 single point, 4 runs (6 atoms, spin-polarised, light settings): from 6 s (256 k-points) to 8 s (240 k-points) on 16 vCPUs, summing to 27 s.", "Our DFT code, r²SCAN+rVV10 relaxation, 4 runs (6 atoms): from 11 s (256 k-points, 8 steps) to 27 s (648 k-points, 7 steps) on 16 vCPUs (AMD EPYC), summing to 74 s.", "Our DFT code, r²SCAN+rVV10 relaxation, 3 runs (6 atoms, 96 k-points): from 9 s (2 steps) to 41 s (16 steps) on 4 vCPUs (AMD EPYC), summing to 62 s.", "Our DFT code, r²SCAN+rVV10 single point with band energies (6 atoms, 360 k-points, bands at 424 k-points): 10 s on 16 vCPUs (AMD EPYC).", "Our DFT code, r²SCAN+rVV10 single point with density of states (6 atoms, 162 k-points, 1,296-point k-mesh for the density of states): 6 s on 16 vCPUs (AMD EPYC).", "Our DFT code, r²SCAN+rVV10+SOC single point with density of states (6 atoms, 162 k-points, 1,296-point k-mesh for the density of states): 20 s on 16 vCPUs (AMD EPYC).", "Together these used 45 vCPU-minutes."]}}